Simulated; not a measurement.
{"formula": "Ti2VAg", "space_group": "P4/mmm", "property": "magnetic ground state among collinear orders", "method": {"name": "r²SCAN", "program": "dft", "known_error": "On metals of V to Ni other than oxides and halides in our tests, it told rightly whether a magnet has a net moment or is an antiferromagnet in 82 of 96, made strong magnets' net moments 14% too large on average, and gave moments to 13 of 22 that have no magnetic order. Its competing phases and elements may have used any of our builds. Put on one zero, their energies agreed within 0.13 meV per atom in nine of ten, but about one magnetic run in fifty ended in another state."}, "notes": ["The moments are spins alone, and a site's is that within a sphere whose radius is about 0.4 of its atom's shortest bond.", "The polarisation is averaged over about 0.1 eV.", "Moments that are too large can reverse the polarisation's sign, as they do in iron.", "In our tests r²SCAN made most magnetic metals' net moments too large, a few by over half. A weak moment can be several times too large, and even a large one may not be real."], "caution": "Some of these results are doubtful; see the notes after them.", "values": {"magnetic_order": "ferromagnetic", "kind_of_order_is_decided_in_this_method": false, "net_moment_μB_per_formula_unit": 1.06, "magnetisation_T": 0.19, "site_moments_μB": {"Ti": -0.21, "V": 1.43}, "spin_polarisation_at_fermi_level_percent": 6, "list_of_orders": [{"order": "parallel spins", "energy_meV_per_magnetic_atom": 0}, {"order": "spins opposed in none of the V–V pairs at 3.12 Å, none at 4.41 Å and all at 6.74 Å", "energy_meV_per_magnetic_atom": 1.8}, {"order": "spins opposed in 1/4 of the V–V pairs at 3.12 Å, half at 4.41 Å and all at 6.74 Å", "energy_meV_per_magnetic_atom": 18.8}, {"order": "spins opposed in half of the V–V pairs at 3.12 Å, half at 4.41 Å and all at 6.74 Å", "energy_meV_per_magnetic_atom": 26}, {"order": "spins opposed in all of the V–V pairs at 3.12 Å, none at 4.41 Å and all at 6.74 Å", "energy_meV_per_magnetic_atom": 58}]}, "structure": {"cell": {"a": 3.103, "c": 6.792}, "sites": [["Ti", "2g", 0, 0, 0.2246], ["V", "1c", 0.5, 0.5, 0], ["Ag", "1d", 0.5, 0.5, 0.5]], "relaxed_in": "r²SCAN", "starting_structure": "a calculated one from the Alexandria database"}, "ground_state": {"method": "r²SCAN", "program": "dft", "energy_above_hull_meV_per_atom": 43}, "notes_on_the_results": {"notes": ["By their coarse meshes of k-points, the list's energies can be several meV off.", "The magnetic order is undecided, since the lowest states are too close to rank with confidence. One of them has opposed spins and no net moment, and the values are for another.", "This is the lowest state found from nine collinear starts. The list's distances and energies, per V, are from rougher runs with fewer k-points, on the structure relaxed from parallel spins. With the two compared states relaxed and with the full k-points, the best other state lies 0.3 meV per V higher. The list leaves out further states, from +40 up."]}}